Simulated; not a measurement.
{"formula": "BaH2Br4", "space_group": "Fdd2", "property": "band gap", "method": {"name": "HSE06, without phonons or spin–orbit coupling, but for the values that name the coupling", "program": "dft"}, "caution": "The crystal's structure or ground state is in some doubt; see the notes after the results.", "structure": {"cell": {"a": 13.466, "b": 14.747, "c": 7.601}, "sites": [["Ba", "8a", 0, 0, 0], ["H", "16b", -0.0081, 0.2025, 0.3995], ["Br", "16b", 0.0938, 0.1968, -0.0769], ["Br", "16b", 0.0648, 0.1198, 0.3919]], "relaxed_in": "r²SCAN+rVV10", "starting_structure": "a calculated one from the Alexandria database"}, "values": {"band_gap_eV": 5.46, "gap_type": "direct", "valence_top_at": "Γ", "conduction_bottom_at": "Γ", "least_direct_gap_eV": 5.46, "band_gap_with_spin_orbit_eV": 5.38}, "ground_state": {"method": "r²SCAN+rVV10", "program": "dft", "energy_above_hull_meV_per_atom": 58, "band_gap_eV": 4.68, "magnetic_order": "none"}, "notes_on_the_results": {"notes": ["The gap with spin–orbit coupling is HSE06's, less the 0.08 eV that the coupling takes from the gap in r²SCAN on this structure.", "The remaining notes are on the crystal's structure and ground state.", "The crystal's relaxation moved far from the starting structure."], "on_the_method": {"known_error": "In our tests on ten ionic halides to which it gave 4 to 6 eV, HSE06 was 1.1 to 2.6 eV narrower than the measured band gap."}}, "run_times": {"this_property": ["HSE06 single point with band energies (14 atoms, 3×3×3 k-mesh, bands at 4 k-points): 12 s on 16 vCPUs (Intel Xeon).", "r²SCAN single point, 2 runs (14 atoms): 11 s (3×3×3 k-mesh) and 21 s (5×5×5 k-mesh) on 4 vCPUs (Intel Xeon).", "r²SCAN single point with band energies (14 atoms, 3×3×3 k-mesh, bands at 63 k-points): 12 s on 16 vCPUs (Intel Xeon).", "r²SCAN single point with band energies (14 atoms, 3×3×3 k-mesh, bands at 6 k-points): 11 s on 4 vCPUs (Intel Xeon).", "r²SCAN+SOC single point with band energies (14 atoms, 3×3×3 k-mesh, with a search for the band edges over many further k-points): 54 s on 16 vCPUs (Intel Xeon).", "Together these used 24 vCPU-minutes.", "Of these, the runs added for a study of the band edges with spin–orbit coupling (methods run: r²SCAN, r²SCAN+SOC) used 20 vCPU-minutes.", "A calculation may also rest on runs that weren't added for it."]}}